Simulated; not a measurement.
{"formula": "YBO2Se", "space_group": "Cmc2_1", "property": "point defect", "of": {"defect": "Se vacancy"}, "method": {"name": "DD-RSH-CAM supercell at one k-point, with the atoms held where r²SCAN left them after a search in PBEsol, and corrected for its size", "program": "VASP 6.6.1, with our DFT code for the band gap and the permittivities, and pydefect 0.10.1 for the correction", "known_error": "Seven anion vacancies' levels were 0.2 eV from measured ones on average."}, "notes": ["Charges from +2 to 0 were calculated, in a supercell of 50 atoms whose images lie 9.7 Å apart. There, at one mean-value k-point, away from Γ, VASP relaxed six defect structures with PBEsol, and then, with r²SCAN, the best at each charge that the defect held. A relaxation stops, often at its first step in the second functional, once it is predicted to gain under 4 meV more in the first or 8 meV in the second, and that gain is counted. One that runs out of steps may have up to 50 meV left. The size correction (after Kumagai and Oba) uses a static permittivity of 6.2 to 11.4 by axis.", "In our tests on nine oxides of Zn, Cd or main-group metals, DD-RSH-CAM's gap was always wider than the measured one, by 0.7 eV on average. So this gap may be too wide, and levels may lie nearer one edge or both than is given.", "The remaining notes are on the crystal's structure and ground state.", "The gap in r²SCAN is typically 20 to 30% too narrow, by our tests."], "caution": "Some of these results are doubtful; see the notes after them.", "structure": {"cell": {"a": 5.635, "b": 16.49, "c": 4.18}, "sites": [["Y", "4a", 0, 0.1805, 0], ["B", "4a", 0, 0.0403, 0.4118], ["O", "4a", 0, 0.0315, 0.0808], ["O", "4a", 0, 0.116, 0.5155], ["Se", "4a", 0, 0.31, 0.5076]], "relaxed_in": "r²SCAN", "starting_structure": "a calculated one from the Open Quantum Materials Database"}, "values": {"host_band_gap_eV": 4.31, "stable_charges": [2, 1, 0], "further_charges_may_be_stable": true, "transition_levels": [{"charges": "+2/+1", "above_valence_band_eV": 2.36, "below_conduction_band_eV": 1.95}, {"charges": "+1/0", "above_valence_band_eV": 3.24, "below_conduction_band_eV": 1.07}]}, "ground_state": {"method": "r²SCAN", "program": "our DFT code", "energy_above_hull_meV_per_atom": 0, "magnetic_order": "none"}, "notes_on_the_results": {"notes": ["VASP then ran DD-RSH-CAM on three of the defect's structures and on the perfect cell, with the atoms held. Those are the states that were stable in r²SCAN or might become so, and the hybrid hasn't tested any other charge. The valence-band top is the perfect cell's highest level, moved by r²SCAN's step from its k-point to the true top, and the gap of 4.3 eV is DD-RSH-CAM's by our DFT code. DD-RSH-CAM's share of exact exchange falls from 100% at short range to 25% at long range, which is the inverse of the crystal's electronic permittivity, and is half way between at 0.4 Å.", "As the Fermi level rises through the gap, the defect's charge goes from +2 to +1, then 0. (+2/+1) lies 2.36 eV above the valence-band top and 1.95 eV below the conduction-band bottom. (+1/0) lies 3.24 eV above the valence-band top and 1.07 eV below the conduction-band bottom. No negative state was found to be stable in the gap.", "Counting from the valence-band top, the study from r²SCAN's energies, in HSE06's gap of 3.3 eV, has (+2/+1) at 1.54 eV; (+1/0) at 2.47 eV. That puts (+2/+1) 1.74 eV and (+1/0) 0.81 eV below HSE06's conduction-band bottom.", "At a charge of +2, its 4 nearest Y (at first 2.82 to 3.01 Å away) move about 0.25 Å outwards, and its nearest O (at first 3.20 Å away) moves about 0.1 Å inwards. At a charge of +1, with one unpaired electron and 81% of the atoms' spin on four Y, its 4 nearest Y (at first 2.82 to 3.01 Å away) move about 0.1 Å outwards, and its nearest O (at first 3.20 Å away) moves about 0.05 Å inwards. At a charge of 0, its 4 nearest Y (at first 2.82 to 3.01 Å away) move about 0.05 Å inwards, and its nearest O (at first 3.20 Å away) moves by under 0.05 Å on average.", "No run was made at a negative charge, since the search stops where PBEsol shows no level of the defect's own for more electrons, so such a state isn't ruled out."]}, "run_times": {"this_property": ["Our DFT code, r²SCAN DFPT permittivity and Born charges with their ground state (10 atoms, 48 k-points, further k-points of its own for the field's response): 17 s on 16 vCPUs (AMD EPYC).", "Our DFT code, RPA@r²SCAN dielectric matrix at one q-point with its ground state (10 atoms, 6 k-points, 810 empty bands, 150 eV screening cutoff): 30 s on 16 vCPUs (AMD EPYC).", "Our DFT code, DD-RSH-CAM single point (10 atoms, 48 k-points): 9.9 min on 16 vCPUs (AMD EPYC).", "Our DFT code, DD-RSH-CAM's screened stand-in single point with band energies (10 atoms, 48 k-points, bands at 2 k-points): 11 min on 16 vCPUs (AMD EPYC).", "Our DFT code, r²SCAN single point (10 atoms, 48 k-points): 8 s on 4 vCPUs (AMD EPYC).", "Our DFT code, HSE06 single point with band energies (10 atoms, 48 k-points, bands at 2 k-points): 8.1 min on 16 vCPUs (AMD EPYC).", "Our DFT code, r²SCAN single point with band energies (10 atoms, 105 k-points, bands at 4 k-points): 11 s on 4 vCPUs (AMD EPYC).", "Our DFT code, r²SCAN DFPT Γ-point phonons, permittivity and Born charges with their ground state (10 atoms, 48 k-points, further k-points of its own for the field's response): 30 s on 16 vCPUs (AMD EPYC).", "pydefect, finite-size charge corrections, 8 runs: 2 to 4 s each on 4 vCPUs, summing to 20 s.", "Its runs, timed or not, include those on the perfect crystal, and the semilocal search for the defect's structures."]}}